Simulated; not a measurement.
{"material": "amorphous Al₇₁Si₁₅Ca₁₄ oxide", "nominal_atomic_percent": {"Al": 28.34, "Ca": 5.59, "O": 60.08, "Si": 5.99}, "how_its_cells_were_made": "The learned potential PET-MAD-S 1.6 cooled 6 melts of about 99 atoms (starting temperature 3200 to 3700 K) at 70 to 81 K/ps, with its pressure corrected to DFT's, to 45% of their starting temperature, and then to 300 K in a few ps. VASP, in r²SCAN+rVV10 without spin, then relaxed each glass's atoms and volume at 0 K. Springs kept the hot anions from pairing. So fast a quench leaves more disorder than a real glass has, and the composition may really crystallise or unmix.", "cell": "Number 5 of 6. One cell's values scatter about the glass's.", "atoms_in_the_cell": {"Al": 28, "Ca": 6, "O": 60, "Si": 6}, "structure": {"method": "A learned potential's quench, last relaxed in r²SCAN+rVV10 by our DFT code.", "cubic_cell_side_angstrom": 10.636, "positions_angstrom": {"Al": [[2.77, 6.37, 7.56], [4.98, 7.84, 5.57], [9.23, 2.56, 7.74], [9.22, 9.32, 1.68], [7.43, 6.94, 0.6], [6.56, 7.27, 3.16], [2.45, 6.83, 1.4], [0.79, 8.05, 3.5], [10.27, 0.43, 3.99], [10.63, 5.1, 8.07], [6.12, 10.45, 6.97], [10.03, 3.75, 5.11], [8.84, 3.69, 0.17], [4.91, 10.6, 4.2], [7.6, 5.04, 8.78], [2.24, 9.72, 5.55], [8.96, 6.32, 4.07], [7.4, 9.33, 4.74], [2.71, 3.66, 8.98], [8.04, 1.5, 2.2], [7.41, 4.04, 3.02], [5.22, 5.21, 7.43], [6.01, 9.7, 1.8], [8.03, 1.45, 5.14], [4.99, 4.82, 4.5], [0.16, 7.5, 6.42], [10.23, 6.42, 1.29], [6.04, 2.7, 7.21]], "Ca": [[1.33, 3.53, 0.8], [8.19, 7.74, 7.62], [2.59, 10.17, 1.91], [0.63, 8.8, 9.48], [5.37, 4.15, 0.62], [3.98, 0.94, 9.67]], "O": [[4.69, 0.11, 2.42], [4.24, 6.72, 6.67], [2.44, 2.03, 8.4], [8.04, 7.89, 3.93], [2.32, 8.05, 2.67], [2.88, 9.59, 10.38], [4.91, 8.75, 8.92], [3.79, 7.11, 0.28], [5.99, 3.85, 8.54], [3.28, 4.92, 4.63], [3.57, 4.91, 8.13], [0.68, 4.61, 4.34], [7.74, 2.17, 6.76], [9.0, 7.69, 1.04], [8.78, 10.44, 4.83], [3.52, 3.22, 10.47], [2.56, 7.71, 8.65], [3.86, 1.27, 4.76], [5.99, 9.14, 3.65], [10.41, 6.71, 3.05], [6.22, 7.89, 1.54], [2.2, 2.83, 3.35], [10.09, 10.18, 0.38], [0.98, 7.08, 0.49], [9.94, 2.26, 0.09], [5.22, 1.19, 7.61], [7.29, 5.31, 10.54], [5.49, 6.59, 4.39], [7.74, 10.37, 1.96], [9.22, 5.91, 8.67], [10.0, 3.91, 6.87], [5.9, 10.26, 0.08], [1.49, 1.2, 1.0], [10.26, 8.57, 7.63], [9.81, 2.0, 4.88], [5.64, 4.18, 3.02], [6.41, 0.39, 5.28], [10.45, 9.46, 2.99], [1.7, 2.32, 5.95], [7.28, 8.0, 9.81], [8.63, 4.52, 4.28], [7.44, 2.21, 3.66], [8.5, 3.45, 9.07], [5.47, 4.02, 6.04], [7.59, 5.89, 2.52], [7.65, 3.04, 1.37], [1.94, 10.52, 7.03], [7.14, 10.04, 8.32], [1.51, 0.34, 4.28], [9.82, 1.23, 2.38], [10.52, 1.41, 7.81], [9.94, 4.76, 0.99], [6.42, 8.74, 6.2], [1.2, 8.34, 5.21], [9.45, 6.73, 5.7], [1.11, 6.14, 7.08], [2.28, 5.2, 2.17], [1.11, 4.33, 9.21], [6.7, 6.08, 7.68], [3.93, 9.29, 5.21]], "Si": [[1.42, 1.4, 7.32], [3.58, 8.26, 9.77], [2.1, 4.49, 3.66], [10.56, 1.02, 0.86], [6.37, 9.27, 9.51], [2.39, 1.79, 4.59]]}}, "density": {"method": "The volume that VASP's r²SCAN+rVV10 gave after the learned potential's quench.", "known_error": "It was 4% from the measured density (root mean square) in 45 oxide glasses and dense films.", "g_per_cm3": 2.93}, "thermal_conductivity": {"method": "Calculated by the harmonic theory of Allen and Feldman, in r²SCAN+rVV10 without spin, by our plane-wave PAW DFT code. That relaxed the cell's atoms again at its volume, to 0.003 eV/Å, and found its force constants by perturbation theory, at 500 eV and Γ. They were interpolated to 4×4×4 wavevectors, with the long-ranged forces of the Born charges. A mode's diffusivity sums its couplings to the others by the heat flux, and we gave that sum's delta function a Gaussian's standard deviation of 1.4 meV, which is four spacings of the lower half of the modes. The modes have Bose–Einstein statistics, and the structure is frozen at every temperature. Anharmonicity, the long free paths of sound waves, any electrons' heat and a film's interfaces are left out.", "known_error": "It usually reads low, and it failed its check on films. For about 55 bulk oxide glasses at room temperature, it gave a median 0.8 of the measured value, and 0.65 to 1.1 for eight in ten. About a quarter of those were measured as diffusivities, which we multiplied by our own heat capacities. For 19 oxide and nitride films the median was 0.8 too, but that range was 0.5 to 1.6, and it predicted the changes between one laboratory's films no better than assuming none. In–Zn and In–Ga–Zn oxides read 0.45 to 0.75, and no oxide of Hf or Zr could be checked. Other temperatures are nearly unchecked, and the cold values can be much lower still, as Si₃N₄'s was at 100 K.", "at_300_k_w_per_m_k": 1.12, "along_x_y_and_z_at_300_k_w_per_m_k": [1.16, 1.21, 0.987], "by_temperature_w_per_m_k": {"100 K": 0.487, "150 K": 0.726, "200 K": 0.9, "250 K": 1.03, "300 K": 1.12, "400 K": 1.24, "500 K": 1.31, "600 K": 1.35}}, "dielectric_response": {"method": "Perturbation theory in r²SCAN+rVV10 by our DFT code, on a shifted 2×2×2 mesh, with the ions' part from the harmonic modes at Γ. One soft mode can dominate that part in a cell.", "known_error": "These weren't themselves checked against measurements. In 356 oxide cells both constants were a median 2% above those of a method in VASP, whose static constant erred by about 25% against measured oxides. That one was 1.6 to 1.8 times too high for five of nine films with much La or Zr, and only 0.4 to 0.6 of the four highest measured constants, those of Nb₂O₅, SrTa₂O₆, LaLuO₃ and a bismuth borate.", "electronic_dielectric_constant": 2.7, "static_dielectric_constant": 8.03, "mean_born_charges_e": {"Al": 2.68, "Ca": 2.37, "O": -1.79, "Si": 3.04}}, "run_times": ["r²SCAN+rVV10 relaxation, perturbation theory with a field and Allen–Feldman sums in our DFT code (100 atoms): 373 s on 16 vCPUs (AMD EPYC)."]}